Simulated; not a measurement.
{"formula": "CsMgZn3P3", "space_group": "Pmm2", "property": "spin–orbit splittings at the band edges", "method": {"name": "r²SCAN with spin–orbit coupling", "program": "dft", "known_error": "In our tests on 11 semiconductors with no atom heavier than tellurium, r²SCAN's split-off energies were typically 5% under the measured ones (in Carrier and Wei, arXiv:cond-mat/0403409), while its gaps are usually too narrow, and its spin splittings have had only one test against measurement (Sakano et al., arXiv:1205.3005)."}, "notes": ["The bands, and so the gap, were made self-consistent with spin–orbit coupling, with no atom moved.", "Coordinates of k are in the reciprocal axes of the conventional cell."], "structure": {"cell": {"a": 4.078, "b": 4.179, "c": 10.462}, "sites": [["Cs", "1a", 0, 0, 0], ["Mg", "1c", 0.5, 0, 0.3558], ["Zn", "1b", 0, 0.5, 0.3481], ["Zn", "1b", 0, 0.5, 0.6561], ["Zn", "1c", 0.5, 0, 0.656], ["P", "1a", 0, 0, 0.5075], ["P", "1d", 0.5, 0.5, 0.2278], ["P", "1d", 0.5, 0.5, 0.7748]], "relaxed_in": "r²SCAN", "starting_structure": "a calculated one from the Open Quantum Materials Database"}, "values": {"r²SCAN_gap_without_the_coupling_eV": 0.84, "r²SCAN_gap_with_the_coupling_eV": 0.82, "valence_top_at": "near k = (0.01, 0, 0)", "conduction_bottom_at": "Γ", "valence_split_off_energy_eV": 0.057, "valence_spin_splitting_meV": 4, "valence_spin_splitting_coefficient_α_eV_Å": 0.22, "conduction_spin_splitting_meV": 0, "conduction_spin_splitting_coefficient_α_eV_Å": "under 0.05"}, "ground_state": {"method": "r²SCAN", "program": "dft", "energy_above_hull_meV_per_atom": 6, "magnetic_order": "none"}, "notes_on_the_results": {"notes": ["Without the coupling, the valence edge at Γ has three levels within 7.7 meV. With it, the second pair of levels there lies 6.0 meV lower than the first, and the third 60 meV lower. That fits one threefold level which the crystal field has split, with a split-off energy of 57 meV, though the levels' orbitals weren't examined.", "Without the coupling, the conduction edge isn't a threefold level that lies clear of the other bands, so it gets no split-off energy.", "Spins at the valence edge: the band's two branches lie 4.1 meV apart. The edge lies 0.016 Å⁻¹ from Γ, where time reversal makes them meet, and 1.3 meV higher than the band there. Near Γ they part by 2αk, with a linear coefficient α of 0.22 eV Å along [1 0 0] and next to nothing across it. The spins keep mostly to one axis, along [0 1 0]. Their component along it makes up 99% of their squared length, with each direction of k weighted by its splitting squared. Rashba's pattern makes up 43% of the spins' squared length, with the same weights.", "Spins at the conduction edge: the band's two branches lie within 1 meV of each other. Near Γ they have no splitting that is linear in k, or one with a coefficient under 0.05 eV Å. The fit gives about 0.005, which is too small to be resolved here.", "The remaining notes are on the crystal's structure and ground state.", "At its size, the gap in r²SCAN is typically 20 to 40% too narrow, by our tests, and can be under half the real one."]}, "run_times": {"this_property": ["r²SCAN+SOC single point with band energies (8 atoms, 80 k-points, with a search for the band edges over many further k-points): 33 s on 16 vCPUs (Intel Xeon)."]}}